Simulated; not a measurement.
{"formula": "Zn2Ge3O8", "space_group": "C2/m", "property": "Seebeck coefficient against doping and temperature", "of": {"carriers": "holes"}, "method": {"name": "Boltzmann equation at a constant relaxation time, on HSE06's bands with spin–orbit coupling, as our own script fitted them to its levels and r²SCAN's", "program": "The DFT code and BoltzTraP2 26.3.1", "known_error": "In our only tests with gaps over 1 eV in r²SCAN, on three oxides and TiCoSb, whose gaps reach 2.2 eV, it fell short of all 14 measured coefficients, typically by a third."}, "notes": ["BoltzTraP2 interpolated the bands from 262 k-points that symmetry leaves distinct, and misses further points near the edges by about 1 meV.", "Each mass is that of one parabolic band with as many holes and the same conductivity or Seebeck coefficient.", "While one sign of carrier conducts, the coefficient depends on how the relaxation time changes with energy, and not on its length. The second set of values has scattering in proportion to the density of states, which in doped crystals missed measurements by more, nearly always falling short, and sometimes had the wrong sign.", "Doping only moves the Fermi level in the static crystal's bands, which is crude at 10²¹ per cm³. Phonon drag and polarons are left out, and whether the crystal can be so doped or so heated isn't calculated.", "The remaining notes are on the crystal's structure and ground state.", "The gap in r²SCAN is typically 20 to 30% too narrow, by our tests."], "caution": "Some of these results are doubtful; see the notes after them.", "structure": {"cell": {"a": 9.794, "b": 5.693, "c": 4.926, "beta": 101.47}, "sites": [["Zn", "4i", 0.2929, 0, 0.9027], ["Ge", "2a", 0, 0, 0], ["Ge", "4h", 0, 0.2578, 0.5], ["O", "4i", 0.0993, 0, 0.3664], ["O", "4i", 0.3944, 0, 0.6006], ["O", "8j", 0.1137, 0.2261, 0.8645]], "relaxed_in": "r²SCAN", "starting_structure": "a calculated one from the Alexandria database"}, "values": {"net_doping_per_cm3": [1e+18, 1e+19, 1e+20, 1e+21], "seebeck_coefficient_microvolt_per_K": {"300 K": [640, 442, 249, 86], "600 K": [726, 527, 330, 145], "900 K": [772, 574, 376, 184]}, "seebeck_coefficient_with_scattering_by_density_of_states_microvolt_per_K": {"300 K": [583, 386, 196, 56], "600 K": [674, 476, 280, 99], "900 K": [722, 524, 326, 136]}, "seebeck_coefficient_by_axis_microvolt_per_K": {"best conducting": {"300 K": [637, 439, 245, 78], "600 K": [714, 515, 318, 129], "900 K": [755, 556, 358, 164]}, "second": {"300 K": [653, 455, 263, 103], "600 K": [751, 553, 357, 174], "900 K": [801, 603, 405, 214]}, "third": {"300 K": [613, 415, 221, 130], "600 K": [781, 584, 391, 227], "900 K": [846, 648, 451, 255]}}, "conductivity_over_relaxation_time_1e18_per_ohm_m_s": {"300 K": [0.016, 0.16, 1.5, 12], "600 K": [0.012, 0.12, 1.2, 11], "900 K": [0.0098, 0.098, 0.97, 8.7]}, "conductivity_over_relaxation_time_by_axis_1e18_per_ohm_m_s": {"best conducting": {"300 K": [0.035, 0.34, 3.3, 26], "600 K": [0.026, 0.26, 2.5, 21], "900 K": [0.019, 0.19, 1.9, 16]}, "second": {"300 K": [0.011, 0.11, 1.1, 10], "600 K": [0.01, 0.1, 1.0, 9.9], "900 K": [0.0094, 0.094, 0.94, 9.1]}, "third": {"300 K": [0.00091, 0.009, 0.083, 0.52], "600 K": [0.00076, 0.0076, 0.075, 0.76], "900 K": [0.00084, 0.0084, 0.084, 0.86]}}, "fermi_level_below_the_valence_band_top_eV": {"300 K": [-0.13, -0.07, -0.01, 0.09], "600 K": [-0.32, -0.2, -0.08, 0.07], "900 K": [-0.53, -0.36, -0.18, 0.02]}, "conductivity_mass_in_electron_masses": {"300 K": [1.8, 1.8, 1.9, 2.3], "600 K": [2.3, 2.3, 2.3, 2.7], "900 K": [2.9, 2.9, 2.9, 3.2]}, "seebeck_mass_in_electron_masses": {"300 K": [3.1, 3.1, 3.1, 3.0], "600 K": [3.0, 3.0, 3.0, 2.9], "900 K": [2.9, 2.9, 2.9, 2.8]}, "highest_power_factor_over_relaxation_time_1e10_W_per_m_K2_s": {"300 K": 12, "600 K": 23, "900 K": 30}, "doping_at_that_power_factor_per_cm3": {"300 K": 3e+20, "600 K": 7e+20, "900 K": 1e+21}, "seebeck_coefficient_at_that_power_factor_microvolt_per_K": {"300 K": 158, "600 K": 171, "900 K": 184}, "gap_of_these_bands_eV": 4.19}, "ground_state": {"method": "r²SCAN", "program": "dft", "energy_above_hull_meV_per_atom": 34, "magnetic_order": "none"}, "notes_on_the_results": {"notes": ["The bands are r²SCAN's, corrected by a fit to HSE06's own levels at 43 k-points. Near the edges the fit misses a point that is left out of it by about 4 meV, on average.", "The bands have a gap of 4.19 eV, against a gap of 2.91 eV in r²SCAN with spin–orbit coupling.", "Within 0.3 eV of their top, the valence bands have maxima at the zone-boundary point k = (0, 0, 0.5) (one valley). Here k is in the reciprocal axes of the conventional cell. Valleys with a barrier of under 15 meV between them count as one.", "The values without an axis are for grains of all orientations side by side. In so low a symmetry the axes are the conductivity's principal ones, which are found anew at each doping and temperature. It can conduct under 5% as well along the third as it does at best, so the coefficient there is of little use.", "The highest power factor is sought among the dopings of 10¹⁷ to 10²¹ per cm³ that give the coefficient the carriers' own sign, and leave the Fermi level within 0.5 eV of the gap. At 900 K it is still rising at one of those limits.", "The remaining notes are on the crystal's structure and ground state.", "Another structure of this formula, one from the Materials Project in space group P4_332, lies 28 meV per atom below the crystal."]}, "run_times": {"this_property": ["r²SCAN+SOC single point with band energies, 6 runs (13 atoms, 64 k-points): from 11 s (bands at 13 k-points) to 22 s (bands at 86 k-points) on 16 vCPUs (AMD EPYC), summing to 97 s.", "Gaussian-process model of a hybrid's correction to the bands, 3 runs: 1 to 2 s each on 4 vCPUs (AMD EPYC), summing to 5 s.", "HSE06+SOC single point with band energies, 2 runs (13 atoms, 36 k-points, light settings): 59 s (bands at 12 k-points) and 61 s (bands at 18 k-points) on 16 vCPUs (AMD EPYC).", "BoltzTraP2, band interpolation and Boltzmann transport (13 atoms, 8 bands, 262 irreducible k-points): 6 s on 4 vCPUs (AMD EPYC).", "BoltzTraP2, band interpolation and search for valleys (13 atoms, 8 bands, 262 irreducible k-points): 3 s on 4 vCPUs (AMD EPYC).", "Together these used 59 vCPU-minutes."]}}